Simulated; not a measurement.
{"formula": "K2LiEuCl6", "space_group": "Fm-3m", "property": "relaxed structure and formation energy", "method": {"name": "r²SCAN+rVV10", "program": "dft"}, "notes": ["A learned potential took the relaxation's first steps, and DFT finished it. No distortion of lower symmetry was looked for, except any that an order of spins or orbitals brings, so the crystal may be unstable against one.", "The hull is built from a list of measured and predicted phases of these elements, in the same method. Most of those were relaxed by a learned potential and then loosely by DFT, which in a few left the potential's cell as it was.", "Our list of phases has no other structure of this formula, so none was compared.", "The relaxed crystal is itself among the listed phases, one from the Materials Project.", "r²SCAN puts Eu's filled 4f levels too high, which narrows the gap of a compound of divalent Eu or closes it, and its volume can be 5% too small. It also binds trivalent Eu too weakly, by about 0.6 eV for each Eu atom beyond its usual error, in our test against measurement.", "Beside the open 4f shell of trivalent Ce, Eu or Yb, the gap in r²SCAN+rVV10 usually opens at the 4f levels, and was 4 to 8 times too narrow in our tests on five oxides.", "r²SCAN+rVV10 can choose the wrong magnetic order, or give one to a crystal that really has none."], "caution": "Some of these results are doubtful; see the notes after them.", "structure": {"cell": {"a": 10.273}, "sites": [["K", "8c", 0.25, 0.25, 0.25], ["Li", "4a", 0, 0, 0], ["Eu", "4b", 0.5, 0.5, 0.5], ["Cl", "24e", 0.2422, 0, 0]], "relaxed_in": "r²SCAN+rVV10", "before_relaxation": {"source": "a calculated one from the Materials Project", "space_group": "Fm-3m", "cell": {"a": 10.497}, "sites": [["K", "8c", 0.25, 0.25, 0.25], ["Li", "4a", 0, 0, 0], ["Eu", "4b", 0.5, 0.5, 0.5], ["Cl", "24e", 0.243, 0, 0]]}}, "values": {"formation_energy_eV_per_atom": -2.267, "energy_above_hull_meV_per_atom": 73, "cohesive_energy_eV_per_atom": 3.64, "band_gap_eV": 0.36, "gap_is_direct": false, "least_direct_gap_eV": 0.44, "density_g_per_cm3": 2.76, "volume_Å3_per_atom": 27.1, "magnetic_order": "ferromagnetic", "kind_of_order_is_decided_in_this_method": false, "net_moment_μB_per_formula_unit": 6.0, "dimensions_of_bonding": 3, "is_polar": false, "nearest_neighbours_Å": {"Li–Cl": 2.49, "Eu–Cl": 2.65, "K–Cl": 3.63}, "neighbours": {"K": "12 Cl at 3.63 Å [KCl₁₂ cuboctahedron]", "Li": "6 Cl at 2.49 Å [LiCl₆ octahedron]", "Eu": "6 Cl at 2.65 Å [EuCl₆ octahedron]", "Cl": "1 Li at 2.49 Å, 1 Eu at 2.65 Å and 4 K at 3.63 Å"}, "lowest_mixture_of_other_formulas": [{"formula": "K2EuCl5", "space_group": "Pnma", "share_of_atoms": 0.8, "formation_energy_eV_per_atom": -2.394, "structure_is_from": "the Materials Project"}, {"formula": "LiCl", "space_group": "Fm-3m", "share_of_atoms": 0.2, "formation_energy_eV_per_atom": -2.126, "structure_is_from": "the Materials Project"}], "energy_above_that_mixture_meV_per_atom": 73}, "notes_on_the_results": {"notes": ["Through its 6 Cl, Li shares corners with 6 Eu. Through its 6 Cl, Eu shares corners with 6 Li. That count leaves out K.", "The formation energy is relative to bcc K, bcc Li, distorted bcc Eu (antiferromagnetic in r²SCAN+rVV10) and Cl₂ molecules.", "Its Eu has a moment of about 6 μB, which marks it as trivalent, or nearly so. The real trivalent ion has no moment in its ground state, since its orbital moment, which is left out here, cancels its spin. r²SCAN+rVV10 also puts its one empty majority-spin 4f level at or just above the Fermi level, which closes any real gap or makes it far too narrow.", "The magnetic order is undecided, since the lowest states are too close to rank with confidence. The spins lie 7.2 Å or more apart and hardly couple, so they would be paramagnetic at all but the lowest temperatures.", "A distortion to a lower symmetry strains the crystal by up to 1.5% and shifts atoms by up to 0.08 Å, which is averaged out in the structure that is given.", "Both edges of the gap belong to the majority spin. The least direct gap within one spin lies at L."], "on_the_method": {"known_error": "On compounds with a large volume per atom in our tests, it missed measured formation enthalpies by 0.06 eV per atom and volumes by 1.7% on average. Its competing phases and elements may have used any of our builds. Put on one zero, their energies agreed within 0.13 meV per atom in nine of ten, but about one magnetic run in fifty ended in another state."}}, "run_times": {"relaxation_and_ground_state": ["The learned potential PET-OMat, first guess at the structure, which DFT may not use (10 atoms): 7 s on 4 vCPUs (Intel Xeon).", "r²SCAN+rVV10 single point, 6 runs (spin-polarised): from 31 s to 69 s (both of those: 10 atoms, 4×4×4 k-mesh, light settings) on 4 vCPUs (Intel Xeon), summing to 4.7 min.", "r²SCAN+rVV10 single point, 3 runs (spin-polarised): from 10 s (10 atoms, 7×7×7 k-mesh) to 46 s (20 atoms, 245 k-points) on 16 vCPUs (Intel Xeon), summing to 76 s.", "r²SCAN+rVV10 relaxation, 2 runs (spin-polarised): 54 s (20 atoms, 72 k-points, 4 steps) and 61 s (10 atoms, 5×5×5 k-mesh, 6 steps) on 16 vCPUs.", "r²SCAN+rVV10 single point, 5 runs (spin-polarised): from 10 s (10 atoms, 4×4×4 k-mesh, light settings) to 24 s (20 atoms, 25 k-points, light settings) on 4 vCPUs (Intel Xeon), summing to 79 s.", "r²SCAN+rVV10 single point, 3 runs (20 atoms, spin-polarised): from 11 s (32 k-points, light settings) to 18 s (75 k-points) on 16 vCPUs, summing to 43 s.", "r²SCAN+rVV10 relaxation (10 atoms, 4×4×4 k-mesh, spin-polarised, 6 steps): 13 s on 16 vCPUs (Intel Xeon).", "r²SCAN+rVV10 single point with band energies, 3 runs (10 atoms, 5×5×5 k-mesh, spin-polarised): from 13 s (bands at 62 k-points) to 18 s (bands at 46 k-points) on 16 vCPUs (Intel Xeon), summing to 46 s.", "Together these used 1.7 vCPU-hours."]}}